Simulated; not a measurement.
{"formula": "MnNiSb4", "space_group": "P2/m", "property": "plasma frequency and Fermi velocity", "method": {"name": "r²SCAN", "program": "The DFT code and BoltzTraP2 26.3.1", "known_error": "In our tests on 28 metals, its plasma frequencies missed the measured ones by 13% in the median and were mostly too high, most of all in the magnets Fe and FeSn, at 1.7 and 2.6 times the measured."}, "notes": ["BoltzTraP2 interpolated the bands from 1530 irreducible k-points. The sums over the Fermi surface are at 300 K, without spin–orbit coupling. The plasma frequency is Drude's, unscreened. All electrons are taken to have one mean free path λ, which isn't calculated. Correlations that make electrons heavier are left out.", "These are the figures of the magnetic order that is given, and can change much with that order.", "The remaining notes are on the crystal's structure and ground state.", "r²SCAN can give a metal moments that are too large, or that the real one lacks, and can choose the wrong order."], "structure": {"cell": {"a": 5.452, "b": 3.818, "c": 6.527, "beta": 90.18}, "sites": [["Mn", "1a", 0, 0, 0], ["Ni", "1h", 0.5, 0.5, 0.5], ["Sb", "2m", 0.2175, 0, 0.3742], ["Sb", "2n", 0.3036, 0.5, 0.852]], "relaxed_in": "r²SCAN", "starting_structure": "a calculated one from the Open Quantum Materials Database"}, "values": {"plasma_frequency_eV": 3.73, "rms_fermi_velocity_1e5_m_per_s": 5.47, "resistivity_times_mean_free_path_1e-16_ohm_m2": 21.0, "lowest_plasma_frequency_eV": 2.72, "highest_plasma_frequency_eV": 4.67, "resistivity_times_mean_free_path_along_best_axis_1e-16_ohm_m2": 14.3, "resistivity_times_mean_free_path_along_worst_axis_1e-16_ohm_m2": 34.7}, "ground_state": {"method": "r²SCAN", "program": "dft", "energy_above_hull_meV_per_atom": 51, "magnetic_order": "antiferromagnetic"}, "notes_on_the_results": {"notes": ["The plasma frequency is 4.67 eV along b, 3.54 at 5° from [101] and 2.72 at 6° from [10−1], with a root mean square of 3.73. On their own k-mesh, these sums have 0.40 states per eV and atom at the Fermi level.", "The resistivity times λ is 14.3 × 10⁻¹⁶ Ω m² along b, 22.4 at 5° from [101] and 34.7 at 5° from [10−1], with a harmonic mean of 21.0."]}, "run_times": {"this_property": ["r²SCAN single point with band energies, 9 runs (12 atoms, 336 k-points, spin-polarised): from 26 s (bands at 77 k-points) to 74 s (bands at 320 k-points) on 16 vCPUs (AMD EPYC), summing to 8.4 min.", "BoltzTraP2, band interpolation and Boltzmann transport, 4 runs (12 atoms): from 5 s (14 bands, 77 irreducible k-points) to 20 s (16 bands, 1,530 irreducible k-points) on 4 vCPUs (AMD EPYC), summing to 39 s.", "Together these used 2.3 vCPU-hours."]}}